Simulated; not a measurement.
{"formula": "ErMgInS4", "space_group": "Imma", "property": "refractive index and optical absorption", "method": {"name": "r²SCAN by independent particles, moved to HSE06's gap, without excitons, local fields, phonons or spin–orbit coupling", "program": "our DFT code", "known_error": "We have no test with 4f electrons held in the core, and in our tests on 54 other crystals with direct gaps over 1.2 eV, it missed the refractive index measured below the gap by 3% on average."}, "notes": ["The 4f electrons of Er are held in the core, so every transition from or to them is missing, and the real crystal can absorb light below these onsets.", "Spin–orbit coupling, which is left out, may lower the onsets.", "The onsets share the error of HSE06's gap. In our tests on six semiconductors with 4f electrons in the core, HSE06's gap was narrower than the measured one, mostly an edge of absorption, by 0.35 eV on average and by up to 0.6.", "The remaining notes are on the crystal's structure and ground state.", "Er is calculated as trivalent, with its 4f electrons held in the core, so their moment and levels are left out. Its PAW file is pslibrary's, regenerated with an added f projector that was set by agreement with VASP.", "The gap in r²SCAN is typically 20 to 30% too narrow, by our tests."], "caution": "Some of these results are doubtful; see the notes after them.", "values": {"refractive_index_at_long_wavelengths": 2.36, "electronic_permittivity": 5.55, "refractive_index_at_589_nm": 2.49, "refractive_index_at_589_nm_by_polarisation": {"along a": 2.48, "along b": 2.52, "along c": 2.48}, "birefringence_at_long_wavelengths": 0.048, "birefringence_at_589_nm": 0.042, "abbe_number": null, "onset_of_direct_absorption_at_1_per_μm_eV": 1.82, "onset_above_band_gap_eV": 0.11, "onset_of_direct_absorption_at_10_per_μm_eV": 3.73, "direct_absorption_at_589_nm_per_μm": 1.7, "efficiency_of_an_ideal_solar_cell_0.5_μm_thick_by_direct_absorption_percent": 22.0}, "structure": {"cell": {"a": 7.681, "b": 7.731, "c": 10.882}, "sites": [["Er", "4a", 0, 0, 0], ["Mg", "4c", 0.25, 0.25, 0.25], ["In", "4e", 0, 0.25, 0.632], ["S", "8h", 0, 0.0211, 0.2467], ["S", "8i", 0.2426, 0.25, 0.0083]], "relaxed_in": "r²SCAN", "starting_structure": "a calculated one from the Alexandria database"}, "ground_state": {"method": "r²SCAN", "program": "our DFT code", "energy_above_hull_meV_per_atom": 18, "magnetic_order_without_4f_moments": "none"}, "notes_on_the_results": {"notes": ["Every transition is moved up by 0.52 eV, which makes the least direct gap 1.71 eV, as in HSE06. That is also its band gap.", "The transition across r²SCAN's least direct gap, at Γ, is allowed: its Kane energy 2|p|²/m is 1.01 eV, as a mean over polarisations (0.00 along a, 1.0 along b and 2.0 along c). That is summed over the 2 transitions within about 0.03 eV of the lowest.", "Some polarisation reaches 1 per μm at 1.76 eV, and at 2.94 eV all of them do, a spread of 1.18 eV. By axis, it is first reached at 1.82 eV along a, 2.94 eV along b and 1.76 eV along c.", "Up to 9 eV, the mean ε₂, smoothed by 0.1 eV, has peaks of 6.9 at 5.3 eV and 7.8 at 8.0 eV.", "Light of 589 nm lies above the direct gap, so the index there is the real part of a complex one, which we haven't tested and which can change fast with the wavelength. The mean index rises by 0.0325 from 656 to 486 nm, for an Abbe number of 45.9, which doesn't count, since the crystal absorbs at or near those wavelengths.", "Sunlight (AM1.5G) offers 22.2 mA/cm² above the band gap of 1.71 eV, of which a film 500 nm thick on a mirror, with no reflection at its front, absorbs 17.0. With only the radiative loss of a perfect absorber with that gap, a film's efficiency would be 22.0%."]}, "run_times": {"this_property": ["Our DFT code, HSE06 single point with band energies (14 atoms, 48 k-points, bands at 1 k-point): 54 s on 16 vCPUs (AMD EPYC).", "Our DFT code, r²SCAN single point with independent-particle optics (14 atoms, 72 k-points, 36-point k-mesh for the optics, 129 bands, k·p interpolation between the k-points): 33 s on 4 vCPUs (AMD EPYC).", "Our DFT code, r²SCAN single point with independent-particle optics (14 atoms, 72 k-points, 1 k-point for the optics, 31 empty bands): 12 s on 4 vCPUs (AMD EPYC).", "Together these used 17 vCPU-minutes."]}}